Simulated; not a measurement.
{"formula": "Pd3Bi2S2", "space_group": "C2/m", "property": "optical response and colour of a metal", "method": {"name": "r²SCAN", "program": "dft", "known_error": "In our tests on 21 metals, its reflectance near 633 nm missed the measured one by 4 percentage points in the median, but by 19 to 28 in copper, TiN and AuAl₂, and in an earlier test by 38 in VN."}, "notes": ["The spectrum is that of independent particles, without local fields or spin–orbit coupling. The free electrons' damping isn't calculated, but taken as 0.1 eV. The transitions between bands are smeared by 0.1 eV, and their lifetimes, which would smooth peaks and dips, are left out.", "A reflectance is a flat surface's at normal incidence, and the colour is that of its mirror reflection in daylight. They and ε are means over polarisations. The film is free-standing and has that mean ε, and the sunlight is AM1.5G. The sphere is far smaller than the wavelength, and a value for a range is a mean over photon energy.", "The lowest plasmon is taken as the first energy at which ε₁ rises through zero with an ε₂ under 2, or under 5 if that zero is sharp. The strongest peak of energy loss can lie far higher. Over 8 eV ε₁ often grazes zero, so the plasmon can be many eV wide, and another zero could have counted. Its energy hasn't been tested against measurement.", "The remaining notes are on the crystal's structure and ground state.", "A real form can lie above another if it is made at high pressure or temperature. DFT can also misrank two forms, as r²SCAN puts rutile above anatase, and hcp Co above bcc."], "caution": "The crystal's structure or ground state is in some doubt; see the notes after the results.", "structure": {"cell": {"a": 11.916, "b": 8.387, "c": 8.335, "beta": 134.25}, "sites": [["Pd", "4e", 0.25, 0.25, 0], ["Pd", "4g", 0, 0.2227, 0], ["Pd", "4i", 0.4728, 0, 0.6948], ["Bi", "4i", 0.2474, 0, 0.2366], ["Bi", "4i", 0.2802, 0, 0.783], ["S", "8j", 0.0225, 0.2206, 0.3032]], "relaxed_in": "r²SCAN", "starting_structure": "a calculated one from the Materials Project"}, "values": {"unscreened_plasma_energy_of_free_electrons_eV": 3.59, "least_unscreened_plasma_energy_over_polarisations_eV": 2.83, "polarisation_of_plasmon_and_onset": "in the direction in which the crystal conducts best", "lowest_plasmon_eV": 18.37, "interband_onset_eV": null, "reflectance_percent": {"450 nm": 50, "550 nm": 49, "633 nm": 52, "650 nm": 53}, "permittivity_at_633_nm": {"ε1": 0.08, "ε2": 18}, "interband_ε2": {"0.5 eV": 35, "0.75 eV": 31, "1 eV": 25, "1.25 eV": 23, "1.5 eV": 23, "2 eV": 18, "3 eV": 13, "5 eV": 5.8}, "colour_CIELAB": {"L*": 76, "a*": 2, "b*": 0, "C*": 2}, "sunlight_absorbed_by_an_opaque_piece_percent": 46, "daylight_through_a_10_nm_film_percent": 27, "width_of_hyperbolic_range_eV": 0.0, "absorption_of_a_small_sphere_in_water_um2_per_um3": {"400 to 700 nm": 16, "700 to 1350 nm": 5.5}, "mean_interband_ε2_from_800_to_2500_nm": 27}, "ground_state": {"method": "r²SCAN", "program": "dft", "energy_above_hull_meV_per_atom": 11, "magnetic_order": "none"}, "notes_on_the_results": {"notes": ["The free electrons' plasma energy is 3.59 eV (4.1 at 6° from a, 3.7 along b and 2.8 nearly perpendicular to the ab plane). The plasmon is given for light polarised in the direction in which the crystal conducts best. That polarisation's ε₁ first rises through zero at 1.94 eV, but with an ε₂ of 16 that is too damped to count as a plasmon. The lowest zero that is sharp, or has little loss, is the plasmon at 18.37 eV.", "For light polarised in the direction in which the crystal conducts best, the ε₂ of the transitions between bands is already over 1 at 0.3 eV, the lowest energy that is looked at, so no onset is given. A clear window, in which it stays under 1 just above the plasmon, is looked for only where the plasmon lies under 5 eV.", "At 633 nm, by axis, ε is −0.34 + 17i nearly perpendicular to the bc plane, −0.26 + 18i along b and 0.85 + 20i at 7° from c. Depending on the polarisation, the reflectance runs from 50 to 54%, a contrast of 5 points by the unrounded values.", "The absorption of a small sphere of it in water has no strong, clear peak between 0.5 and 5 eV, but rises to 71 μm² per μm³ by 5 eV. The sphere's plasmon needs ε₁ near −3.5 and a small ε₂.", "From 0.58 eV to 2.11 eV, ε₁ is negative for one polarisation and positive for another, and that is the widest of several such stretches. But to count as hyperbolic it has to be larger in size than ε₂ in both, and no such range is 0.05 eV wide. Within that stretch it comes nearest at 0.79 eV, where ε is −13 + 37i at 10° from a and 7.8 + 21i nearly perpendicular to the ab plane.", "The remaining notes are on the crystal's structure and ground state.", "The crystal lies 11 meV per atom above another structure of this formula, one from the Materials Project in space group I2_13."]}, "run_times": {"this_property": ["r²SCAN single point with independent-particle optics (14 atoms, 6×6×6 k-mesh, 115 empty bands): 48 min on 16 vCPUs (AMD EPYC)."]}}